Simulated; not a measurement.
{"formula": "CaLaIrGa", "space_group": "Amm2", "property": "electric field gradients and quadrupole couplings", "method": {"name": "r²SCAN", "program": "dft", "known_error": "These runs use's own PAW data, which differ from the ground state's."}, "notes": ["The gradients are for atoms at rest. Vzz is the tensor's principal value of largest size. A coupling is the size of eQVzz/h, for the isotope's tabulated quadrupole moment Q (Stone, IAEA, INDC(NDS)-0833, 2021).", "Spin–orbit coupling is left out, which can move the gradients at and beside Ir. In our tests it moved some heavy elements' by next to nothing, and Bi's in Bi₂Se₃ by over half."], "caution": "Some of these results are doubtful; see the notes after them.", "structure": {"cell": {"a": 4.007, "b": 4.247, "c": 11.694}, "sites": [["Ca", "2a", 0, 0, 0], ["La", "2b", 0.5, 0, 0.2837], ["Ir", "2a", 0, 0, 0.7219], ["Ga", "2b", 0.5, 0, 0.583]], "relaxed_in": "r²SCAN", "starting_structure": "a calculated one from the Alexandria database"}, "values": {"sites": {"Ca": {"Vzz_1e21_V_per_m2": 1.45, "asymmetry": 0.98, "isotope": "43Ca", "quadrupole_coupling_size_MHz": 1.43, "highest_NQR_line_MHz": 0.276}, "La": {"Vzz_1e21_V_per_m2": -5.25, "asymmetry": 0.62, "isotope": "139La", "quadrupole_coupling_size_MHz": 26.1, "highest_NQR_line_MHz": 5.37}, "Ir": {"Vzz_1e21_V_per_m2": -28.4, "asymmetry": 0.65, "Vzz_axis": "along c", "isotope": "191Ir", "quadrupole_coupling_size_MHz": 560, "highest_NQR_line_MHz": 299}, "Ga": {"Vzz_1e21_V_per_m2": 5.41, "asymmetry": 0.03, "isotope": "69Ga", "quadrupole_coupling_size_MHz": 22.4, "highest_NQR_line_MHz": 11.2}}}, "ground_state": {"method": "r²SCAN", "program": "dft", "energy_above_hull_meV_per_atom": 24, "magnetic_order": "none"}, "notes_on_the_results": {"notes": ["By Löwdin's projections in the DFT code, Ir's d orbitals hold 8.14 electrons, and dxy + dx²−y² − (dxz + dyz)/2 − dz² is +0.04, with z along the axis of Vzz. These counts move charge from anions to cations, so they compare only between sites with like neighbours, and to about 0.03 electron. A positive imbalance makes Vzz more positive, but uneven p orbitals, which aren't counted, often outweigh it.", "The gradient at Ir is less sure than the known error says.", "At Ca, La and Ga, a coarser mesh of k-points may change the gradient by up to a quarter, or by 0.04 × 10²¹ V/m² where it is small.", "Where the asymmetry is near 1, Vzz's sign and axis say little."]}, "run_times": {"this_property": ["r²SCAN single point with electric field gradients (4 atoms, 10,164 k-points): 84 s on 16 vCPUs (Intel Xeon).", "r²SCAN single point with electric field gradients on a coarser k-mesh as a check (4 atoms, 4,080 k-points): 98 s on 4 vCPUs (Intel Xeon).", "r²SCAN single point (4 atoms, 2,160 k-points): 62 s on 4 vCPUs (AMD EPYC).", "Together these used 33 vCPU-minutes."]}}